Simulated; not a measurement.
{"formula": "La3RhPdPtSn3", "space_group": "P-6", "property": "relaxed structure and formation energy", "method": {"name": "r²SCAN", "program": "dft", "known_error": "On alloys and other crystals with few anions or none in our tests, it missed measured formation enthalpies by 0.05 eV per atom and volumes by 1.5% on average. Its competing phases and elements may have used any of our builds. Put on one zero, their energies agreed within 0.13 meV per atom in nine of ten, but about one magnetic run in fifty ended in another state."}, "notes": ["A learned potential took the relaxation's first steps, and DFT finished it. No distortion of lower symmetry was looked for, except any that an order of spins or orbitals brings, so the crystal may be unstable against one.", "The values with spin–orbit coupling rest on a further run, with no atom moved. All the others leave it out.", "The hull is built from a list of measured and predicted phases of these elements, in the same method. Most of those were relaxed by a learned potential and then loosely by DFT, which in a few left the potential's cell as it was.", "In our tests the cohesive energies of 22 transition metals missed by 0.4 eV per atom on average, and a compound carries its elements' errors in proportion.", "The states at the Fermi level are averaged over about 0.1 eV.", "Our list of phases has no other structure of this formula, so none was compared.", "r²SCAN puts grey tin, the reference for Sn, about 0.1 eV per atom too far below white tin, the metal (against the real difference in Mehl et al., arXiv:2010.07168). So a metal's formation energy can be about 0.1 eV too high for each Sn atom, as our fit to measured intermetallics also finds, with a wide scatter. That changes its energy above the hull only where elemental Sn is a competing phase."], "structure": {"cell": {"a": 7.665, "c": 4.186}, "sites": [["La", "3j", 0.4159, 0.0034, 0], ["Rh", "1a", 0, 0, 0], ["Pd", "1d", "1/3", "2/3", 0.5], ["Pt", "1f", "2/3", "1/3", 0.5], ["Sn", "3k", 0.0029, 0.7586, 0.5]], "relaxed_in": "r²SCAN", "before_relaxation": {"source": "a calculated one from the Open Quantum Materials Database", "space_group": "P-6", "cell": {"a": 7.686, "c": 4.205}, "sites": [["La", "3j", 0.4151, 0.0033, 0], ["Rh", "1a", 0, 0, 0], ["Pd", "1d", "1/3", "2/3", 0.5], ["Pt", "1f", "2/3", "1/3", 0.5], ["Sn", "3k", 0.0014, 0.7558, 0.5]]}}, "values": {"formation_energy_eV_per_atom": -1.063, "energy_above_hull_meV_per_atom": 0, "cohesive_energy_eV_per_atom": 5.15, "band_gap_eV": 0.0, "states_at_fermi_level_per_eV_per_atom": 0.31, "unenhanced_sommerfeld_coefficient_mJ_per_K2_per_mol_of_atoms": 0.73, "density_g_per_cm3": 9.18, "volume_Å3_per_atom": 23.67, "magnetic_order": "none", "formation_energy_with_spin_orbit_eV_per_atom": -1.056, "band_gap_with_spin_orbit_eV": 0.0, "states_at_fermi_level_with_spin_orbit_per_eV_per_atom": 0.31, "dimensions_of_bonding": 3, "is_polar": false, "nearest_neighbours_Å": {"Rh–Sn": 2.8, "Pd–Sn": 2.95, "Pt–Sn": 2.98, "La–Pt": 3.1}, "neighbours": {"La": "2 Pt at 3.10 Å, 2 Pd at 3.13 Å, 1 Rh at 3.18 Å, 6 Sn (2 at 3.36, 2 at 3.46 and 2 at 3.47 Å) and 4 La (2 at 3.96 and 2 at 4.04 Å)", "Rh": "6 Sn at 2.80 Å and 3 La at 3.18 Å", "Pd": "3 Sn at 2.95 Å and 6 La at 3.13 Å", "Pt": "3 Sn at 2.98 Å and 6 La at 3.10 Å", "Sn": "2 Rh at 2.80 Å, 1 Pd at 2.95 Å, 1 Pt at 2.98 Å, 2 Sn at 3.23 Å and 6 La (2 at 3.36, 2 at 3.46 and 2 at 3.47 Å)"}, "lowest_mixture_of_other_formulas": [{"formula": "La3RhPd2Sn3", "space_group": "P-62m", "share_of_atoms": 0.5, "formation_energy_eV_per_atom": -0.993, "structure_is_from": "OQMD"}, {"formula": "La3RhPt2Sn3", "space_group": "P-62m", "share_of_atoms": 0.5, "formation_energy_eV_per_atom": -1.13, "structure_is_from": "OQMD"}], "energy_above_that_mixture_meV_per_atom": -2}, "notes_on_the_results": {"notes": ["The formation energy is relative to double hcp La, fcc Rh, fcc Pd (ferromagnetic in r²SCAN, unlike the real metal; the moments lower that metal by about 10 meV per Pd atom), fcc Pt and grey Sn.", "No lower state came from starting with parallel spins."]}, "run_times": {"relaxation_and_ground_state": ["The learned potential PET-MAD, first guess at the structure, which DFT may not use (9 atoms): 10 s on 4 vCPUs (Intel Xeon).", "r²SCAN single point, 5 runs (9 atoms): from 11 s (225 k-points, light settings) to 30 s (588 k-points) on 4 vCPUs (AMD EPYC), summing to 1.8 min.", "r²SCAN relaxation (9 atoms, 225 k-points, 5 steps): 14 s on 16 vCPUs (AMD EPYC).", "r²SCAN single point with band energies (9 atoms, 250 k-points, bands at 142 k-points): 17 s on 16 vCPUs (AMD EPYC).", "r²SCAN single point with density of states (9 atoms, 112 k-points, 896-point k-mesh for the density of states): 26 s on 4 vCPUs (AMD EPYC).", "r²SCAN+SOC single point with density of states (9 atoms, 112 k-points, 896-point k-mesh for the density of states): 39 s on 16 vCPUs (AMD EPYC).", "Together these used 28 vCPU-minutes."]}}